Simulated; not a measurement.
{"formula": "NaCrF4", "space_group": "P2_1/c", "property": "electric field gradients and quadrupole couplings", "method": {"name": "r²SCAN+U (U = 1 eV on Cr)", "program": "dft", "known_error": "In our tests on 74 crystals, none a known magnet or with a U, 83 quadrupole couplings lay typically 10% from the measured ones, but small ones can be far off, and in four salts with nearly degenerate d orbitals Fe's Mössbauer splittings were mostly 1.6 to 3 times too large."}, "notes": ["The gradients are for atoms at rest. Vzz is the tensor's principal value of largest size. A coupling is the size of eQVzz/h, for the isotope's tabulated quadrupole moment Q (Stone, IAEA, INDC(NDS)-0833, 2021). A site's number counts its element's sites in the structure's order.", "The gradients are those of the magnetic state, whose order, uneven filling of the orbitals or slight distortion can give a site a gradient or an asymmetry that the structure's symmetry forbids. Where it makes a site's atoms differ, the largest is given. An NQR line leaves out the hyperfine field of that order, which would split it.", "The remaining notes are on the crystal's structure and ground state.", "In our tests on five chlorides and bromides, the gap in r²SCAN with a U was up to 1.5 eV too narrow. We have tested no fluoride, whose gap may be several eV too narrow.", "r²SCAN+U can choose the wrong magnetic order, or give one to a crystal that really has none."], "caution": "The crystal's structure or ground state is in some doubt; see the notes after the results.", "structure": {"cell": {"a": 7.785, "b": 5.287, "c": 7.363, "beta": 100.58}, "sites": [["Na", "4e", 0.1404, 0.219, 0.3863], ["Cr", "4e", 0.3316, 0.7408, 0.2011], ["F", "4e", 0.1269, 0.5491, 0.188], ["F", "4e", 0.1966, 0.0225, 0.1226], ["F", "4e", 0.333, 0.6362, 0.95], ["F", "4e", 0.4547, 0.0685, 0.7964]], "relaxed_in": "r²SCAN+U (U = 1 eV on Cr)", "starting_structure": "a measured one from the Crystallography Open Database"}, "values": {"sites": {"Na": {"Vzz_1e21_V_per_m2": -0.89, "asymmetry": 0.66, "Vzz_axis": "towards a neighbouring F", "isotope": "23Na", "quadrupole_coupling_size_MHz": 2.23, "highest_NQR_line_MHz": 1.2}, "Cr": {"Vzz_1e21_V_per_m2": 3.18, "asymmetry": 0.07, "isotope": "53Cr", "quadrupole_coupling_size_MHz": 11.5, "highest_NQR_line_MHz": 5.76}, "F1": {"Vzz_1e21_V_per_m2": 8.99, "asymmetry": 0.08}, "F2": {"Vzz_1e21_V_per_m2": 9.35, "asymmetry": 0.17}, "F3": {"Vzz_1e21_V_per_m2": 11.4, "asymmetry": 0.32}, "F4": {"Vzz_1e21_V_per_m2": 11.1, "asymmetry": 0.33}}}, "ground_state": {"method": "r²SCAN+U", "program": "dft", "energy_above_hull_meV_per_atom": 0, "magnetic_order": "antiferromagnetic"}, "notes_on_the_results": {"notes": ["The remaining notes are on the crystal's structure and ground state.", "In rougher runs, whose k-points may differ, another magnetic order has nearly the lowest one's energy, and a gap in r²SCAN+U that is about 0.4 eV narrower."]}, "run_times": {"this_property": ["r²SCAN+U single point with electric field gradients (24 atoms, 128 k-points, spin-polarised): 34 s on 16 vCPUs (AMD EPYC)."]}}